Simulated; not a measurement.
{"formula": "LaMgInTe3", "space_group": "Cmcm", "property": "spin–orbit splittings at the band edges", "method": {"name": "r²SCAN with spin–orbit coupling", "program": "dft", "known_error": "In our tests on 11 semiconductors with no atom heavier than tellurium, r²SCAN's split-off energies were typically 5% under the measured ones (in Carrier and Wei, arXiv:cond-mat/0403409), while its gaps are usually too narrow, and its spin splittings have had only one test against measurement (Sakano et al., arXiv:1205.3005)."}, "notes": ["The bands, and so the gap, were made self-consistent with spin–orbit coupling, with no atom moved.", "The crystal has an inversion, which with time reversal keeps every level twofold, so no band's spins are split.", "Coordinates of k are in the reciprocal axes of the conventional cell.", "The remaining notes are on the crystal's structure and ground state.", "The gap in r²SCAN+rVV10 is typically 20 to 30% too narrow, by our tests."], "values": {"r²SCAN_gap_without_the_coupling_eV": 1.53, "r²SCAN_gap_with_the_coupling_eV": 1.47, "valence_top_at": "near k = (0, 0.54, 0)", "conduction_bottom_at": "zone-boundary point k = (0, 1, 0)", "valence_spin_splitting_meV": 0, "valence_spin_splitting_coefficient_α_eV_Å": 0, "conduction_spin_splitting_meV": 0, "conduction_spin_splitting_coefficient_α_eV_Å": 0}, "structure": {"cell": {"a": 4.605, "b": 14.838, "c": 12.222}, "sites": [["La", "4a", 0, 0, 0], ["Mg", "4c", 0, 0.4668, 0.25], ["In", "4c", 0, 0.758, 0.25], ["Te", "4c", 0, 0.0789, 0.25], ["Te", "8f", 0, 0.3583, 0.0663]], "relaxed_in": "r²SCAN+rVV10", "starting_structure": "a calculated one from the Open Quantum Materials Database"}, "ground_state": {"method": "r²SCAN+rVV10", "program": "dft", "energy_above_hull_meV_per_atom": 130, "magnetic_order": "none"}, "notes_on_the_results": {"notes": ["Without the coupling, neither edge is a threefold level that lies clear of the other bands, so no split-off energy is given."]}, "run_times": {"this_property": ["r²SCAN single point, 2 runs (12 atoms): 10 s (24 k-points) and 24 s (96 k-points) on 4 vCPUs (AMD EPYC).", "r²SCAN single point with band energies (12 atoms, 24 k-points, bands at 49 k-points): 10 s on 16 vCPUs (AMD EPYC).", "r²SCAN single point with band energies, 2 runs (12 atoms, 24 k-points): 17 s (bands at 7 k-points) and 18 s (bands at 11 k-points) on 4 vCPUs (AMD EPYC).", "r²SCAN+SOC single point with band energies (12 atoms, 24 k-points, with a search for the band edges over many further k-points): 24 s on 16 vCPUs (AMD EPYC).", "Together these used 14 vCPU-minutes."]}}